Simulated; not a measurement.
{"fragment": "MoF6", "formula": "MoF6", "covered_by": "N(CH3)2*, 4 in the cell, or 3.0 a nm²", "face": "Mo₃Si(110)", "about": "Part of a network of reactions for the thermal atomic layer deposition of Mo3Si on itself. The slab was cut from the crystal at rev-vdW-DF2's lattice (a = 4.891 Å), and is 6.7 Å thick, with its lowest 44% of atoms held and Si outermost. In rev-vdW-DF2 it had the lowest surface energy of 15 endings of 5 low-index faces that aren't polar, each in its smallest cell, at chemical potentials midway between those of the film's equilibria with its two neighbouring solids. In rev-vdW-DF2's tests of this slab with Cl, CO and an adatom, a finer k-mesh than the energies' moved an energy of adsorption by up to 0.008 eV (0.5%), a wider cell (where the site was the same) by 0.005 eV (0.3%), and more held layers by 0.05 eV (3.1%), where the percentages are of those energies' mean size.", "method": "Plane-wave PAW DFT in our DFT code. rev-vdW-DF2 made the structures and vibrations, from starts that learned potentials proposed, and r²SCAN+rVV10, optB88-vdW and RPBE are single points on those structures. optB88-vdW is close kin to rev-vdW-DF2, so their agreement shows little. RPBE has no dispersion, so it binds large fragments too weakly, to the slab and to each other. A star marks what is adsorbed. Energies are electronic, with no zero-point energy unless they say so. PET-MAD ran with D3 dispersion. The slab is Mo48Si24, with its lowest 32 atoms held, in a cell of 1.35 nm² by 27.5 Å, with a dipole correction. Its k-mesh is 2×2 shifted for structures and 3×3 shifted for energies, which are extrapolated from a Gaussian smearing of 0.2 eV. Each energy had a search for lower electronic states. rev-vdW-DF2's also tested for a magnet, and the other methods have spin only where it found one. In a bond or a structure the slab's atoms are marked (s) and the layer's (l), and z is from the slab's highest atom under the layer alone. Atoms count as bonded within 1.22 times the sum of their covalent radii plus 0.1 Å, and hollows of different stacking aren't told apart. Wavenumbers are with the slab held still, so by the reduced mass the stretch of a bond to one of its atoms is too low, by up to about half where that atom is much the lighter. The layer is held still too, so the stretch of a heavy atom's bond to one of its light atoms can be several times too low. The layer's copies are spectators, and whatever the equation names is added to them. Every structure has that same count, which stay whole on the slab but are arranged anew, and its energy is taken against the layer alone, as its own search arranged it, which needn't be the lowest way. What is added can squeeze the spectators into the rest of a small cell, which can cost more than on a wide face at this coverage. Only a metal atom that is added, bare or in a complex, may bond to spectators, and not if one of its ligands is their like. Any other bond to one counts as another species, and so as another step. Whether such a layer would form, or last at a process's temperature, isn't tested here.", "the_layer_alone_in_rev-vdW-DF2": {"copies_by_their_bonds": {"N to 1 Mo and 1 Si": 4}}, "known_errors": ["Against 9 binding energies of H, O and small molecules on Ru, Rh and Ir, derived from measurements, the mean absolute error was 0.33 eV (29% of the mean size) in rev-vdW-DF2, 0.49 (43%) in r²SCAN+rVV10, 0.33 (29%) in optB88-vdW and 0.29 (25%) in RPBE. In rev-vdW-DF2, all of them were too strong. RPBE's error is mostly that of NH₃ and two alkanes, which it binds too weakly or not at all. In rev-vdW-DF2, 7 differences between them of over 0.2 eV (0.61 on average) were 25% off, and 100% had the right sign. So rev-vdW-DF2 missed our pass mark (0.2 eV and 25%, with differences under 50% off and 85% right in sign). Trends between faces are barely tested. No measured case had a halogen, a precursor or a large ligand, or was on Mo or a compound.", "In all 26 whole reactions that were checked against tabulated enthalpies (of metal halides, carbonyls and RuO₄), all four methods put the way from the gaseous precursor to the film too far uphill, by a mean 1.6 to 1.9 eV a molecule (47% to 57% of the mean size). Their spread doesn't show this error, and how it's shared among the steps is unknown.", "That check is of clean faces. Among spectators only two values were checked, water's binding among O on Ru and CO's barrier to burning among O on Rh (with 0.44 of a layer, against the measured 0.5), and the mean absolute error was 0.18 eV (20% of the mean size) in rev-vdW-DF2, 0.33 (37%) in r²SCAN+rVV10, 0.18 (21%) in optB88-vdW and 0.27 (30%) in RPBE. These are too few for a pass.", "A lower arrangement may exist. A fragment that is no step's reactant has seldom had such a start.", "Of 161 random states and tops on covered faces, a search twice as long from another seed found one lower by over 0.1 eV for 29 (18%), by 1.12 eV at most, and only a higher one for 25. It found one for 1 of the 2 that had none.", "In 14 random cases with no spin in the narrower cells, VASP's r²SCAN+rVV10 gave the saddles' heights over their two ends within 0.008 eV of this program's on average (1.0% of their mean size), and 0.04 eV at worst."], "search": "The learned potential PET-MAD relaxed 56 starts, and then 32 changes to the lowest. The starts brought the free molecule down onto the layer or into a hole in it, or took its poses from the clean face, so a lower form may lie behind a barrier. Another learned potential relaxed the lowest again. DFT relaxed 5 of the proposed structures.", "reaction": "MoF6(g) → MoF6*", "its_energy_eV": {"covered": {"rev-vdW-DF2": -1.86, "r²SCAN+rVV10": -2.63, "optB88-vdW": -2.25, "RPBE": -0.68, "range": "1.95 eV, 105% of their mean size (0.77 eV without RPBE)", "signs": "agree"}, "clean": {"rev-vdW-DF2": -1.98, "r²SCAN+rVV10": -2.59, "optB88-vdW": -2.22, "RPBE": -1.26}}, "rise_from_the_clean_face_eV": {"rev-vdW-DF2": 0.11, "r²SCAN+rVV10": -0.05, "optB88-vdW": -0.03, "RPBE": 0.58, "range": "0.63 eV, 327% of their mean size (0.16 eV without RPBE)", "signs": "differ"}, "in_rev-vdW-DF2": {"bonded": "F to 1 Mo (×2); F to 1 Si", "bonded_on_the_clean_face": "F to 1 Si (×2); F to 1 Mo", "bonds_to_the_slab_Å": {"F2–Mo(s)": [2.14], "F3–Mo(s)": [2.18], "F5–Si(s)": [1.81]}, "own_bonds_Å": {"Mo1–F2": 2.07, "Mo1–F3": 2.03, "Mo1–F4": 1.87, "Mo1–F5": 2.15, "Mo1–F6": 1.91, "Mo1–F7": 1.88}, "bader_charge_e": -1.66, "bader_charges_e": {"Mo1": 2.44, "F2": -0.72, "F3": -0.71, "F4": -0.6, "F5": -0.83, "F6": -0.63, "F7": -0.6}, "work_function_eV": {"the_layer_alone": 3.42, "with_it": 4.71}, "moment_of_the_cell_μB": 1.89, "to_the_nearest_spectators_Å": ["F7–H(l) 2.55", "F2–H(l) 2.86", "Mo1–H(l) 3.10"], "structure_Å": "Mo1 0.00 0.00 2.94; F2 -0.04 -1.56 1.58; F3 -0.76 1.34 1.62; F4 -1.68 -0.49 3.60; F5 1.70 0.63 1.78; F6 0.10 1.46 4.17; F7 1.21 -1.08 3.88; Mo(s) 0.07 -1.62 -0.56; Mo(s) -0.77 1.46 -0.56; Si(s) 1.70 0.55 -0.03; H(l) 3.13 -2.38 2.82; H(l) -2.76 -2.42 1.43; H(l) 1.45 2.73 3.00"}, "run_times": ["a search for a fragment's layers with the learned potential PET-MAD (162 atoms): 3,865 s on 16 vCPUs (AMD EPYC).", "anneals by molecular dynamics, and relaxations with a learned potential, and not DFT (108 atoms): 82 s on one shared H100.", "relaxations with a learned potential, and not DFT, 2 runs (108 to 115 atoms): 1 to 3 s each on one shared H100.", "rev-vdW-DF2 relaxation of a slab in our DFT code, 10 runs (108 to 115 atoms): 122 to 691 s each on 16 vCPUs (AMD EPYC, Intel Xeon).", "rev-vdW-DF2 single point on a slab in our DFT code, with a search for lower electronic states, 3 runs (108 atoms): 27 to 396 s each on 16 vCPUs (AMD EPYC).", "a search for a fragment's poses with the learned potential PET-MAD (79 atoms): 708 s on 16 vCPUs (AMD EPYC).", "a search for a fragment's poses among spectators with the learned potential PET-MAD (115 atoms): 587 s on 16 vCPUs (AMD EPYC).", "r²SCAN+rVV10 single point on a slab in our DFT code, with a search for lower electronic states (108 atoms): 167 s on 16 vCPUs (AMD EPYC).", "optB88-vdW single point on a slab in our DFT code, with a search for lower electronic states (108 atoms): 64 s on 16 vCPUs (AMD EPYC).", "RPBE single point on a slab in our DFT code, with a search for lower electronic states (108 atoms): 50 s on 16 vCPUs (AMD EPYC).", "rev-vdW-DF2 single point on a slab in our DFT code, with a search for lower electronic states, 2 runs (115 atoms): 267 to 326 s each on 32 vCPUs (AMD EPYC).", "rev-vdW-DF2 force constants of an adsorbate by finite differences in our DFT code, 2 runs (115 atoms): 1,391 to 1,683 s each on 16 vCPUs (Intel Xeon).", "r²SCAN+rVV10 single point on a slab in our DFT code, with a search for lower electronic states (115 atoms): 398 s on 32 vCPUs (AMD EPYC).", "optB88-vdW single point on a slab in our DFT code, with a search for lower electronic states (115 atoms): 211 s on 32 vCPUs (AMD EPYC).", "RPBE single point on a slab in our DFT code, with a search for lower electronic states (115 atoms): 163 s on 32 vCPUs (AMD EPYC)."]}